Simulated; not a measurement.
{"formula": "Y2Mo2O7", "space_group": "I4_1/a", "property": "surface energy and band edges", "of": {"face": "(1 0 0)", "terminations": ["YMoO3, with 2 O at 1.55 Å beneath it as cut", "2 O, with YMo at 0.27 Å beneath it as cut"]}, "method": {"name": "r²SCAN+U (U = 2.7 eV on Mo) on a slab", "program": "dft"}, "notes": ["Those differ slightly, which adds to the error of any difference between the runs, and can by itself fail a check.", "The cut breaks 10.7 Y–O (2.23 to 2.53 Å) and 8.0 Mo–O (2.00 to 2.07 Å) bonds per nm², for the two new faces together.", "The slab's two sides differ, so its energy and stress are their means, and any pair of numbers is in the order of the terminations.", "With a U, the d or f electrons at a face may have several states, and no other was sought.", "The slab is bare and stoichiometric. A learned potential (PET-OMat) chose its cut.", "The remaining notes are on the crystal's structure and ground state.", "The gap in r²SCAN+U may be too narrow, but a U on Mo or W can also open a gap in a crystal that is really a metal.", "r²SCAN+U can choose the wrong magnetic order, or give one to a crystal that really has none.", "With a U, an order of the d orbitals can distort a crystal far more than it really does."], "caution": "Some of these results are doubtful; see the notes after them.", "values": {"mean_surface_energy_J_per_m2": null, "ionisation_energy_eV": null, "electron_affinity_eV": null}, "structure": {"origin_choice": 2, "cell": {"a": 7.288, "c": 10.278}, "sites": [["Y", "8c", 0, 0, 0], ["Mo", "8d", 0, 0, 0.5], ["O", "4a", 0, 0.25, 0.125], ["O", "8e", 0, 0.25, 0.4129], ["O", "16f", 0.2102, 0.0337, 0.6334]], "relaxed_in": "r²SCAN+U (U = 2.7 eV on Mo)", "starting_structure": "a measured one from the Crystallography Open Database", "slab": {"atoms": 110, "thickness_A": 18.2, "surface_cell": {"a": 7.29, "b": 10.28, "gamma": 90.0}}}, "ground_state": {"method": "r²SCAN+U", "program": "dft", "energy_above_hull_meV_per_atom": 0, "magnetic_order": "ferromagnetic"}, "notes_on_the_results": {"notes": ["As cut, the slab has an electric field inside, from a polar cut or from charge that passes between its sides, and it wasn't relaxed. Another termination of this face needn't have one. Such a field tilts a slab's levels, and makes its energy depend on its thickness. So its figures are unreliable, and none is given as a value.", "The remaining notes are on the crystal's structure and ground state.", "The crystal's relaxation began in space group Fd-3m with 22 atoms in the primitive cell, and didn't keep that symmetry.", "The gap depends on the magnetic order: on the k-points of the final runs in r²SCAN+U, an order with opposed spins at +9.6 meV per Mo has a gap about 0.3 eV wider than the given order's."], "on_the_method": {"known_error": "None applies, since it gives no value."}}, "run_times": {"this_property": ["The learned potential PET-OMat, first guess at the structure, which DFT may not use (22 atoms): 10 s on 4 vCPUs (Intel Xeon).", "The learned potential PET-OMat, screening and relaxations of candidate slabs, 6 runs: from 13 s (at most 96 atoms) to 5.0 min (at most 96 atoms, 8 faces) on 16 vCPUs (AMD EPYC), summing to 14 min.", "r²SCAN+U single point, 14 runs (spin-polarised): from 20 s (22 atoms, 96 k-points) to 21 min (110 atoms, 12 k-points, cell with vacuum) on 16 vCPUs (AMD EPYC), summing to 58 min.", "r²SCAN+U single point, 7 runs (spin-polarised, cell with vacuum): from 12 min (110 atoms, 12 k-points) to 77 min (110 atoms, 48 k-points) on 32 vCPUs, summing to 4.9 h.", "r²SCAN+U single point, with its SCF unconverged (110 atoms, 12 k-points, spin-polarised, cell with vacuum): 40 min on 32 vCPUs (AMD EPYC).", "r²SCAN+U single point, 4 runs (spin-polarised, cell with vacuum): from 30 min to 4.1 h (both of those: 110 atoms, 12 k-points) on 32 vCPUs, summing to 8.9 h.", "r²SCAN+U relaxation in a fixed cell, 5 runs (spin-polarised): from 76 s (22 atoms, 120 k-points, 7 steps) to 15 min (110 atoms, 12 k-points, cell with vacuum, 11 steps) on 16 vCPUs (AMD EPYC), summing to 37 min.", "r²SCAN+U single point with band energies (110 atoms, 12 k-points, bands at 17 k-points, spin-polarised, cell with vacuum): 6.2 min on 16 vCPUs (AMD EPYC).", "r²SCAN+U single point with band energies, 2 runs (22 atoms, bands at 1 k-point, spin-polarised): 10 s (3×3×3 k-mesh) and 16 s (4×4×4 k-mesh) on 4 vCPUs (AMD EPYC).", "HSE06 single point with band energies (22 atoms, 3×3×3 k-mesh, bands at 2 k-points, spin-polarised): 58 s on 16 vCPUs (AMD EPYC).", "PBEsol+U single point, 2 runs (22 atoms, 2×2×2 k-mesh, spin-polarised): 6 to 8 s each on 4 vCPUs.", "PBEsol+U search for the lowest filling of the orbitals (22 atoms, 2×2×2 k-mesh, spin-polarised, light settings): 31 s on 4 vCPUs (AMD EPYC 9R45).", "HSE06 single point with band energies (22 atoms, 3×3×3 k-mesh, bands at 2 k-points, spin-polarised): 81 s on 16 vCPUs (AMD EPYC).", "Together these used 493 vCPU-hours.", "These runs were for 8 cuts of its faces together."]}}